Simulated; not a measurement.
{"formula": "Ag2In2TeSe3", "space_group": "C2", "property": "Bader charges", "method": {"name": "r²SCAN+rVV10, with Bader's analysis of the density", "program": "our DFT code", "known_error": "In our tests on over 100 crystals, our DFT code's and VASP's mean charges of an element differed by 0.01 e in the median, and by about 0.3 e at most, in perchlorates, where our DFT code's match a calculation with all the electrons."}, "notes": ["A Bader charge is not an oxidation state: in a salt it's usually smaller, and in an alloy it also counts how the atoms share the space.", "Our own script averages the atoms' charges, and gives any maximum of the density on a bond between two like atoms of a non-metal or metalloid to those atoms.", "The values leave out spin–orbit coupling.", "The remaining notes are on the crystal's structure and ground state.", "The ground state's two gaps alone don't show whether spin–orbit coupling has inverted the bands.", "r²SCAN+rVV10 puts Cu's and Ag's filled d levels too high, so such a compound's gap is typically 0.6 to 1.1 eV too narrow, and can close."], "values": {"mean_charges_e": {"Ag": 0.28, "In": 1.06, "Te": -0.48, "Se": -0.74}, "mean_basin_volumes_Å3": {"Ag": 24.3, "In": 22.1, "Te": 40.5, "Se": 32.9}}, "structure": {"cell": {"a": 13.485, "b": 6.165, "c": 6.248, "beta": 116.81}, "sites": [["Ag", "4c", 0.1331, 0, 0.8679], ["In", "4c", 0.1272, 0.5196, 0.3848], ["Te", "2a", 0, 0.2526, 0], ["Se", "2b", 0, 0.7603, 0.5], ["Se", "4c", 0.2507, 0.2659, 0.7412]], "relaxed_in": "r²SCAN+rVV10", "starting_structure": "a calculated one from the Open Quantum Materials Database"}, "ground_state": {"method": "r²SCAN+rVV10", "program": "our DFT code", "energy_above_hull_meV_per_atom": 8, "magnetic_order": "none"}, "run_times": {"this_property": ["Our DFT code, r²SCAN+rVV10 single point with Bader charges (8 atoms, 180 k-points): 79 s on 4 vCPUs (Intel Xeon)."]}}